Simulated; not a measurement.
{"film": "amorphous Si₂N₂O", "gas": "HBr", "bond": "Si–N", "reaction": "Si–N + HBr → Si–Br + H–N", "method": "Plane-wave PAW DFT in VASP 6.6.1, at Γ, in fixed periodic cells with one molecule and no spin. The learned potential PET-MAD, with D3(BJ), proposed paths from each bond's roomiest sides, chose the bonds that DFT repeats, and chose the optimiser's steps. r²SCAN+rVV10 converged every minimum and saddle on its own forces at 400 eV, and relaxed down both sides of each saddle. Vibrations, and the energies that an outcome or a doubt quotes, are also at those settings. The other energies are single points at those structures, at 600 eV and with harder PAW datasets for most non-metals, in r²SCAN+rVV10, r²SCAN, rev-vdW-DF2 and PBE0-D3(BJ), of which the last three may prefer other structures. The top and the products were also tried as a triplet and with opposed spins, in r²SCAN+rVV10.", "cells": "The film is modelled by 6 periodic cells, with no surface, which were chosen from 32 for a low energy, a wide gap and few dangling bonds. First the learned potential PET-MAD-S 1.6 quenched 1 from the melt at a median of about 60 K/ps, with springs to keep hot anions from pairing; learned NEP potentials quenched 5 from the melt at a median of about 4 K/ps and a chosen density, with springs against gas molecules, and the learned PET-MAD-S 1.6 annealed those. r²SCAN, in an earlier build of our DFT code, then aged each by keeping whichever of over 100 local disturbances lowered it, and r²SCAN+rVV10 relaxed it to zero stress. This record uses 3 of them, with their atoms relaxed again in VASP.", "atoms_in_a_cell": {"N": 44, "O": 22, "Si": 44}, "check_against_measurements": "These reactions missed our check against the literature, which is thin, and covers only H₂O and H₂ at Si–O, Ge–O, Si–Si and Si–N. With zero-point energies, r²SCAN+rVV10's lowest energies of reaction were 0.5 to 1.6 eV under four measured enthalpies, in silica, a sodium silicate and amorphous silicon, with one sign right. That mean error of 1.1 eV, or 530% of their size, misses both our first mark of 35% and the looser 0.3 eV that replaced it. Looking afterwards, we found each measured value between our lowest and typical ones, so these quickly made cells' most strained bonds are probably weaker than those that such measurements see. Only two of three measured orders were right, as H₂ came out harder to free from silicon than from its nitride. Two barriers met their mark of 25% on average, which says little: H₂'s release from silicon was 36% too high, and SiO₂'s typical barrier for H₂O matched a value that a model only extrapolates from the growth of cracks.", "known_errors": "In 14 such reactions of small molecules, all four functionals put the top too low against CCSD(T), by 0.16 to 0.23 eV on average (12 to 18%). So their agreement doesn't bound the error, and a rate may be 10³ to 10⁴ times too high at 25 °C, though tunnelling would raise the true one. Their energies of reaction were 0.03 to 0.05 eV off (4 to 8%). At 26 bonds in films, none of them a sulphide or selenide, our second DFT code agreed in r²SCAN+rVV10 to about 0.01 eV (1 to 2%). So did a 2×2×2 mesh, but for In₂O₃ and silicon's Si–Si, where it was 0.05 to 0.08 eV higher (3 to 13%). The search can miss the molecule's lowest pose near a bond, which leaves a barrier too low. The rest is by the learned potential. In a cell twice as wide, tops moved by 0.05 eV on average (3%) and products by 0.08 eV (13%), mostly down. The choice of random bonds leaves a typical value unsure by about 0.2 eV (11% of a top, and 27% of an energy of reaction), and a lowest value depends on these cells' few most strained bonds. In eight cases of silicon's compounds with no metal, a search with twice the effort moved no lowest or median top or energy of reaction by over 0.07 eV (7% of their mean size).", "definitions": "The molecule H–Y splits across one of the film's bonds M–X, to give M–Y and X–H. Here M is Si, X is N, and Y is the molecule's Br. Energies over the free gas include the strain of making room in a cell of fixed volume, which a surface would spare, and which can outweigh the bonds' own energies in a dense film or for a large molecule. The molecule reacts alone, inside the film. A second molecule, a surface, a charge or a radical can lower the barrier greatly. Other reactions, as where H goes to an atom that isn't bonded to M, weren't searched, and may be easier or end lower. These products too may lie lower once they have moved further apart. The top is the path's highest saddle, and the barrier counts from the lowest minimum found before it, which is usually the intact molecule near the bond or bound to M. Its way through the film to that minimum isn't included, and may be the slower step. The potential also proposed other forms of the molecule and of the products near the path's two ends, and the ways between those and the path weren't followed. The energy of reaction is that of the products' lowest form found. Where the film relaxed lower once the gas was taken away, energies count from that. Rates are for one bond, by harmonic transition-state theory, with no tunnelling or back reaction. Only the molecule, M, X and X's own H vibrate, none more softly than 60 cm⁻¹. A prefactor goes with the barrier as given, and so holds the zero-point term. The rate at 1 bar is the rate once there times the chance that a molecule is there, in equilibrium with an ideal gas, and free energies have each gas at 1 bar. The film needn't last at these temperatures.", "search": "The cells have 396 such bonds. The potential searched 24 at random, and 24 more whose tops or products were their cell's lowest in a quicker look at the rest. At the random ones it found products that didn't last at 14, a saddle at 5, the molecule splitting at another bond first at 2, other bonds reacting too or instead at 2 and no path at 1. Those counts aren't DFT's. At each bond with a barrier the potential then tried eight more poses of the intact molecule, and any in which the film had moved far or settled was passed over. DFT relaxed the lowest if it looked likely to add at least 0.08 eV and a tenth to the barrier, beyond any lasting change of the film at the path's start. ", "summary_eV": {"the lowest top over the free gas": {"r²SCAN+rVV10": 0.63, "r²SCAN": 1.07, "rev-vdW-DF2": 0.68, "PBE0-D3(BJ)": 0.48, "note": "Of the 6 bonds studied, the molecule splits at another bond first at 2. M and X stay bonded."}, "the barrier at the bond with the lowest top": {"r²SCAN+rVV10": 0.21, "r²SCAN": 0.21, "rev-vdW-DF2": 0.2, "PBE0-D3(BJ)": 0.25, "note": "Of the 6 bonds studied, the molecule splits at another bond first at 2. M and X stay bonded."}, "the lowest energy of reaction": {"r²SCAN+rVV10": -0.94, "r²SCAN": -0.53, "rev-vdW-DF2": -0.69, "PBE0-D3(BJ)": -1.22}, "a typical top over the free gas": {"note": "Of the 3 typical bonds studied, the molecule splits at another bond first at 2."}, "a typical barrier": {"note": "Of the 3 typical bonds studied, the molecule splits at another bond first at 2."}, "a typical energy of reaction": {"r²SCAN+rVV10": 1.88, "r²SCAN": 2.31, "rev-vdW-DF2": 1.86, "PBE0-D3(BJ)": 1.63, "note": "It's over 3 bonds. The potential found a path of this reaction's own at only 5 of 24 random bonds. M and X stay bonded at 1 of them."}}, "methods_agree_on": {"the sign of the lowest energy of reaction": true, "the sign of a typical energy of reaction": true, "the order of the bonds' tops": true, "the order of their energies of reaction": true}, "bonds": [{"cell": 1, "atoms_M_and_X": [96, 40], "chosen_for": "being typical", "outcome": "By DFT, the molecule splits at another bond first, so only these products are given, as DFT relaxed them from the potential's.", "over_the_free_gas_and_the_bare_film_eV": {"products": {"r²SCAN+rVV10": 1.97, "r²SCAN": 2.39, "rev-vdW-DF2": 2.0, "PBE0-D3(BJ)": 1.67}}, "r²SCAN+rVV10": {"zero-point_energies_to_add_eV": {"products": 0.18}, "bare_film": {"M's_neighbours_Å": "O 1.67, N 1.76, N 1.76, N 1.76", "X's_neighbours_Å": "Si 1.75, Si 1.76, Si 1.85", "angles_at_X_from_M_degrees": [134, 139], "distances_Å": {"M–X": 1.76}, "Bader_charges": {"M": 3.11, "X": -2.26}, "gap_at_Γ_eV": {"r²SCAN+rVV10": 4.11, "PBE0-D3(BJ)": 5.91}}, "products": {"distances_Å": {"M–X": 3.17, "M–Y": 2.25, "Y–H": 2.82, "X–H": 1.01}, "Bader_charges": {"M": 2.99, "X": -1.97, "Y": -0.66, "H": 0.43}, "Y's_neighbours_Å": "Si 2.25", "gap_at_Γ_eV": {"r²SCAN+rVV10": 4.03, "PBE0-D3(BJ)": 5.8}}, "atoms_about_M_in_the_products_Å": "Si(M) 0.00 0.00 0.00; O 1.07 -1.04 -0.71; N -0.33 1.68 -0.13; N 0.57 -0.52 1.57; Br(Y) -1.73 -0.44 -1.36; H(H) -1.55 -1.40 1.29; Si 1.70 -1.62 0.72; O 0.99 0.95 -2.25; Si 0.00 2.13 -1.78; Si -1.84 1.99 0.66; N(X) -2.10 -2.17 0.95; O -3.27 1.23 0.46; O -1.12 -3.05 -2.36; Si -3.64 -2.15 0.18; O -3.77 -2.30 -1.47; Si -2.52 -3.48 1.97; N -4.78 -1.01 0.84; O -2.33 -2.95 3.52; N -3.92 -3.68 0.98", "rates": {"25 °C": {"free_energy_of_reaction_eV": 2.62}, "400 °C": {"free_energy_of_reaction_eV": 3.25}, "900 °C": {"free_energy_of_reaction_eV": 4.05}}}}, {"cell": 1, "atoms_M_and_X": [105, 41], "chosen_for": "being typical", "outcome": "The path has one saddle. The barrier counts from another minimum of the molecule's, which lies 0.30 eV under the path's start. With the rest of the film held, the reacting atoms have no unstable vibration at the top, so their softest stands in for it, and any rate is rougher.", "over_the_free_gas_and_the_bare_film_eV": {"before the top": {"r²SCAN+rVV10": 1.14, "r²SCAN": 1.6, "rev-vdW-DF2": 1.15, "PBE0-D3(BJ)": 0.96}, "top": {"r²SCAN+rVV10": 2.95, "r²SCAN": 3.4, "rev-vdW-DF2": 2.83, "PBE0-D3(BJ)": 2.79}, "products": {"r²SCAN+rVV10": 1.79, "r²SCAN": 2.23, "rev-vdW-DF2": 1.77, "PBE0-D3(BJ)": 1.55}}, "barrier_eV": {"r²SCAN+rVV10": 1.8, "r²SCAN": 1.8, "rev-vdW-DF2": 1.68, "PBE0-D3(BJ)": 1.84}, "r²SCAN+rVV10": {"zero-point_energies_to_add_eV": {"before the top": 0.07, "top": 0.11, "products": 0.18}, "bare_film": {"M's_neighbours_Å": "O 1.61, O 1.63, N 1.75, N 1.75", "X's_neighbours_Å": "Si 1.75, Si 1.76, Si 1.79", "angles_at_X_from_M_degrees": [131, 132], "distances_Å": {"M–X": 1.75}, "Bader_charges": {"M": 3.18, "X": -2.27}, "gap_at_Γ_eV": {"r²SCAN+rVV10": 4.11, "PBE0-D3(BJ)": 5.91}}, "before the top": {"distances_Å": {"M–X": 1.75, "M–Y": 3.46, "Y–H": 1.46, "X–H": 3.5}, "Bader_charges": {"M": 3.18, "X": -2.27, "Y": -0.31, "H": 0.28}, "Y's_neighbours_Å": "H 1.46", "gap_at_Γ_eV": {"r²SCAN+rVV10": 3.92, "PBE0-D3(BJ)": 5.65}}, "top": {"distances_Å": {"M–X": 2.51, "M–Y": 2.58, "Y–H": 1.91, "X–H": 1.06}, "Bader_charges": {"M": 2.96, "X": -1.96, "Y": -0.56, "H": 0.4}, "gap_at_Γ_eV": {"r²SCAN+rVV10": 3.2, "PBE0-D3(BJ)": 4.83}}, "products": {"distances_Å": {"M–X": 3.3, "M–Y": 2.23, "Y–H": 3.07, "X–H": 1.01}, "Bader_charges": {"M": 3.07, "X": -1.96, "Y": -0.67, "H": 0.43}, "Y's_neighbours_Å": "Si 2.23", "gap_at_Γ_eV": {"r²SCAN+rVV10": 4.02, "PBE0-D3(BJ)": 5.76}}, "atoms_about_M_at_the_top_Å": "Si(M) 0.00 0.00 0.00; O 0.67 1.28 0.71; O 1.14 -1.09 -0.31; N -1.17 -0.77 1.05; H(H) -1.08 1.08 -1.45; N(X) -2.07 0.97 -1.05; Br(Y) 0.67 1.23 -2.16; Si 1.34 -2.06 -1.61; Si -2.21 0.25 1.97; O 1.99 -1.12 -2.78; O -1.36 -0.22 -3.36; Si -2.65 0.58 -2.71; Si -2.47 2.72 -1.30; N 2.69 2.95 -0.88; N -1.27 3.86 -1.77; N -3.31 3.33 0.14; N -3.16 2.23 -2.81", "rates": {"25 °C": {"log10_prefactor_per_s": 11.8, "log10_rate_once_there_per_s": -18.6, "log10_rate_at_1_bar_per_s": -47.1, "its_range_over_the_methods": [-54.7, -44.5], "free_energy_of_reaction_eV": 2.44}, "400 °C": {"log10_prefactor_per_s": 12.3, "log10_rate_once_there_per_s": -1.2, "log10_rate_at_1_bar_per_s": -18.3, "its_range_over_the_methods": [-21.7, -17.2], "free_energy_of_reaction_eV": 3.06}, "900 °C": {"log10_prefactor_per_s": 12.4, "log10_rate_once_there_per_s": 4.7, "log10_rate_at_1_bar_per_s": -8.5, "its_range_over_the_methods": [-10.4, -7.8], "free_energy_of_reaction_eV": 3.85}}}}, {"cell": 2, "atoms_M_and_X": [100, 11], "chosen_for": "being typical", "outcome": "By DFT, the molecule splits at another bond first, so only these products are given, as DFT relaxed them from the potential's. M and X stay bonded in the products.", "over_the_free_gas_and_the_bare_film_eV": {"products": {"r²SCAN+rVV10": 1.89, "r²SCAN": 2.32, "rev-vdW-DF2": 1.81, "PBE0-D3(BJ)": 1.68}}, "r²SCAN+rVV10": {"zero-point_energies_to_add_eV": {"products": 0.18}, "bare_film": {"M's_neighbours_Å": "O 1.61, N 1.76, N 1.77, N 1.78", "X's_neighbours_Å": "Si 1.76, Si 1.76, Si 1.78", "angles_at_X_from_M_degrees": [123, 123], "distances_Å": {"M–X": 1.78}, "Bader_charges": {"M": 3.12, "X": -2.29}, "gap_at_Γ_eV": {"r²SCAN+rVV10": 3.6, "PBE0-D3(BJ)": 5.38}}, "products": {"distances_Å": {"M–X": 2.11, "M–Y": 2.36, "Y–H": 3.78, "X–H": 1.03}, "Bader_charges": {"M": 3.01, "X": -1.94, "Y": -0.68, "H": 0.42}, "Y's_neighbours_Å": "Si 2.36", "gap_at_Γ_eV": {"r²SCAN+rVV10": 3.6, "PBE0-D3(BJ)": 5.27}}, "atoms_about_M_in_the_products_Å": "Si(M) 0.00 0.00 0.00; O -0.95 -0.01 1.34; N -0.78 -0.02 -1.58; N 0.33 1.74 -0.28; N(X) 0.54 -1.86 0.83; Br(Y) 2.01 -0.51 -1.13; Si 0.06 1.55 -1.99; H(H) -0.22 -2.07 1.50; Si -1.22 -1.53 -2.20; Si -2.15 -0.47 2.32; Si 1.98 -1.81 1.98; Si 0.53 -3.31 -0.26; N 0.04 -2.82 -1.93; O 2.03 -0.60 3.05; O -2.70 -2.01 2.28; N 2.08 -4.04 -0.23; O 1.80 -3.19 2.84; N 0.02 -4.55 1.00; O 4.62 0.28 -1.39; N 4.16 -2.51 -1.15; Si 4.76 -1.17 -2.07", "rates": {"25 °C": {"free_energy_of_reaction_eV": 2.53}, "400 °C": {"free_energy_of_reaction_eV": 3.14}, "900 °C": {"free_energy_of_reaction_eV": 3.94}}}}, {"cell": 3, "atoms_M_and_X": [93, 5], "chosen_for": "low products", "outcome": "The path has one saddle.", "over_the_free_gas_and_the_bare_film_eV": {"before the top": {"r²SCAN+rVV10": 0.42, "r²SCAN": 0.86, "rev-vdW-DF2": 0.49, "PBE0-D3(BJ)": 0.23}, "top": {"r²SCAN+rVV10": 1.74, "r²SCAN": 2.18, "rev-vdW-DF2": 1.65, "PBE0-D3(BJ)": 1.57}, "products": {"r²SCAN+rVV10": -0.94, "r²SCAN": -0.53, "rev-vdW-DF2": -0.69, "PBE0-D3(BJ)": -1.22}}, "barrier_eV": {"r²SCAN+rVV10": 1.31, "r²SCAN": 1.32, "rev-vdW-DF2": 1.17, "PBE0-D3(BJ)": 1.33}, "r²SCAN+rVV10": {"zero-point_energies_to_add_eV": {"before the top": 0.08, "top": -0.01, "products": 0.19}, "top's_imaginary_wavenumber_with_the_rest_of_the_film_held_per_cm": 961, "bare_film": {"M's_neighbours_Å": "O 1.61, N 1.73, N 1.74, N 1.87", "X's_neighbours_Å": "Si 1.71, Si 1.72, Si 1.87", "angles_at_X_from_M_degrees": [89, 153], "distances_Å": {"M–X": 1.87}, "Bader_charges": {"M": 3.1, "X": -2.27}, "gap_at_Γ_eV": {"r²SCAN+rVV10": 3.21, "PBE0-D3(BJ)": 4.96}}, "before the top": {"distances_Å": {"M–X": 1.88, "M–Y": 3.73, "Y–H": 1.43, "X–H": 3.64}, "Bader_charges": {"M": 3.1, "X": -2.27, "Y": -0.15, "H": 0.13}, "Y's_neighbours_Å": "H 1.43", "gap_at_Γ_eV": {"r²SCAN+rVV10": 3.2, "PBE0-D3(BJ)": 4.94}}, "top": {"distances_Å": {"M–X": 2.07, "M–Y": 2.68, "Y–H": 1.67, "X–H": 1.59}, "Bader_charges": {"M": 3.02, "X": -2.12, "Y": -0.39, "H": 0.27}, "gap_at_Γ_eV": {"r²SCAN+rVV10": 3.29, "PBE0-D3(BJ)": 5.02}}, "products": {"distances_Å": {"M–X": 3.08, "M–Y": 2.27, "Y–H": 3.28, "X–H": 1.01}, "Bader_charges": {"M": 3.03, "X": -2.01, "Y": -0.69, "H": 0.46}, "Y's_neighbours_Å": "Si 2.27", "gap_at_Γ_eV": {"r²SCAN+rVV10": 3.38, "PBE0-D3(BJ)": 5.12}}, "atoms_about_M_at_the_top_Å": "Si(M) 0.00 0.00 0.00; O 0.36 -1.04 -1.22; N 1.18 1.15 -0.60; N -0.85 0.72 1.35; N(X) -0.89 -1.66 0.85; H(H) -1.85 -1.08 -0.28; Br(Y) -2.42 0.24 -1.13; Si -1.75 -0.65 1.93; O 2.54 -0.48 1.15; Si 2.79 0.84 0.11; Si -0.26 -2.11 -2.23; Si -0.47 -3.27 1.34; O -0.93 -3.28 -1.38; O -1.25 -1.31 -3.26; N -3.44 -0.80 1.56; O 1.10 -3.60 1.19; O -0.88 -3.32 2.90; Si -4.37 -1.87 0.51; N -4.28 -2.17 -1.22", "rates": {"25 °C": {"log10_prefactor_per_s": 13.9, "log10_rate_once_there_per_s": -8.3, "log10_rate_at_1_bar_per_s": -24.4, "its_range_over_the_methods": [-31.9, -21.5], "free_energy_of_reaction_eV": -0.28}, "400 °C": {"log10_prefactor_per_s": 13.3, "log10_rate_once_there_per_s": 3.5, "log10_rate_at_1_bar_per_s": -8.0, "its_range_over_the_methods": [-11.3, -6.7], "free_energy_of_reaction_eV": 0.33}, "900 °C": {"log10_prefactor_per_s": 13.1, "log10_rate_once_there_per_s": 7.5, "log10_rate_at_1_bar_per_s": -2.3, "its_range_over_the_methods": [-4.2, -1.5], "free_energy_of_reaction_eV": 1.14}}}}, {"cell": 3, "atoms_M_and_X": [93, 29], "chosen_for": "a low top", "outcome": "The path has 2 saddles. The barrier counts from another minimum of the molecule's, which lies 0.19 eV under the path's start. That minimum was found close by in another search, which may not be among these runs. With the rest of the film held, the reacting atoms have no unstable vibration at the top, so their softest stands in for it, and any rate is rougher. The products' lowest form is 0.77 eV under the path's own end. M and X stay bonded in the products.", "over_the_free_gas_and_the_bare_film_eV": {"before the top": {"r²SCAN+rVV10": 0.42, "r²SCAN": 0.86, "rev-vdW-DF2": 0.48, "PBE0-D3(BJ)": 0.23}, "top": {"r²SCAN+rVV10": 1.11, "r²SCAN": 1.54, "rev-vdW-DF2": 1.14, "PBE0-D3(BJ)": 0.88}, "products": {"r²SCAN+rVV10": 0.29, "r²SCAN": 0.72, "rev-vdW-DF2": 0.35, "PBE0-D3(BJ)": 0.01}}, "barrier_eV": {"r²SCAN+rVV10": 0.69, "r²SCAN": 0.68, "rev-vdW-DF2": 0.66, "PBE0-D3(BJ)": 0.64}, "r²SCAN+rVV10": {"zero-point_energies_to_add_eV": {"before the top": 0.08, "top": 0.11, "products": 0.18}, "each_step's_start,_saddle_and_end_over_the_path's_start,_at_the_search's_settings,_eV": [[0.0, 0.41, 0.4], [0.4, 0.51, 0.47]], "bare_film": {"M's_neighbours_Å": "O 1.61, N 1.73, N 1.74, N 1.87", "X's_neighbours_Å": "Si 1.71, Si 1.73, Si 1.73", "angles_at_X_from_M_degrees": [93, 156], "distances_Å": {"M–X": 1.73}, "Bader_charges": {"M": 3.1, "X": -2.31}, "gap_at_Γ_eV": {"r²SCAN+rVV10": 3.21, "PBE0-D3(BJ)": 4.96}}, "before the top": {"distances_Å": {"M–X": 1.73, "M–Y": 3.72, "Y–H": 1.43, "X–H": 3.68}, "Bader_charges": {"M": 3.1, "X": -2.31, "Y": -0.15, "H": 0.13}, "Y's_neighbours_Å": "H 1.43", "gap_at_Γ_eV": {"r²SCAN+rVV10": 3.2, "PBE0-D3(BJ)": 4.94}}, "top": {"distances_Å": {"M–X": 1.92, "M–Y": 2.93, "Y–H": 1.9, "X–H": 1.1}, "Bader_charges": {"M": 3.03, "X": -2.11, "Y": -0.63, "H": 0.45}, "gap_at_Γ_eV": {"r²SCAN+rVV10": 3.21, "PBE0-D3(BJ)": 4.94}}, "products": {"distances_Å": {"M–X": 1.94, "M–Y": 2.32, "Y–H": 3.83, "X–H": 1.03}, "Bader_charges": {"M": 3.03, "X": -2.04, "Y": -0.7, "H": 0.47}, "Y's_neighbours_Å": "Si 2.32", "gap_at_Γ_eV": {"r²SCAN+rVV10": 3.32, "PBE0-D3(BJ)": 5.06}}, "atoms_about_M_at_the_top_Å": "Si(M) 0.00 0.00 0.00; O 0.29 -0.89 -1.32; N 1.14 1.23 -0.54; N -0.58 -1.40 1.04; N(X) -1.12 0.98 1.22; H(H) -1.80 1.11 0.37; Si -1.75 -0.53 1.92; O 2.53 -0.33 1.20; Br(Y) -2.57 0.55 -1.27; Si 2.76 0.98 0.15; Si -1.75 2.38 2.09; O -1.36 -1.18 -3.29; N -3.43 -0.65 1.55; O 0.21 1.53 3.62; N -2.43 3.46 0.94; N -2.92 1.53 3.08; Si -4.24 0.83 2.06; N -3.92 3.22 -1.47", "rates": {"25 °C": {"log10_prefactor_per_s": 11.8, "log10_rate_once_there_per_s": 0.2, "log10_rate_at_1_bar_per_s": -15.8, "its_range_over_the_methods": [-23.2, -11.9], "free_energy_of_reaction_eV": 0.94}, "400 °C": {"log10_prefactor_per_s": 12.0, "log10_rate_once_there_per_s": 6.9, "log10_rate_at_1_bar_per_s": -4.6, "its_range_over_the_methods": [-7.8, -2.8], "free_energy_of_reaction_eV": 1.57}, "900 °C": {"log10_prefactor_per_s": 12.1, "log10_rate_once_there_per_s": 9.1, "log10_rate_at_1_bar_per_s": -0.6, "its_range_over_the_methods": [-2.5, 0.4], "free_energy_of_reaction_eV": 2.38}}}, "doubts": ["Some of these results are doubtful; see the notes after them."], "notes_on_the_results": {"doubts": ["The path's own end is only 0.04 eV under its top, so the way on to the products' lowest form may pass higher."]}}, {"cell": 3, "atoms_M_and_X": [95, 40], "chosen_for": "a low top", "outcome": "The path has 2 saddles. The barrier counts from another minimum of the molecule's, which lies 0.19 eV under the path's start. M and X stay bonded in the products.", "over_the_free_gas_and_the_bare_film_eV": {"before the top": {"r²SCAN+rVV10": 0.42, "r²SCAN": 0.86, "rev-vdW-DF2": 0.48, "PBE0-D3(BJ)": 0.23}, "top": {"r²SCAN+rVV10": 0.63, "r²SCAN": 1.07, "rev-vdW-DF2": 0.68, "PBE0-D3(BJ)": 0.48}, "products": {"r²SCAN+rVV10": 0.37, "r²SCAN": 0.81, "rev-vdW-DF2": 0.38, "PBE0-D3(BJ)": 0.15}}, "barrier_eV": {"r²SCAN+rVV10": 0.21, "r²SCAN": 0.21, "rev-vdW-DF2": 0.2, "PBE0-D3(BJ)": 0.25}, "r²SCAN+rVV10": {"zero-point_energies_to_add_eV": {"before the top": 0.08, "top": 0.01, "products": 0.16}, "top's_imaginary_wavenumber_with_the_rest_of_the_film_held_per_cm": 179, "each_step's_start,_saddle_and_end_over_the_path's_start,_at_the_search's_settings,_eV": [[0.0, 0.01, -0.18], [-0.18, -0.16, -0.25]], "bare_film": {"M's_neighbours_Å": "O 1.62, N 1.71, N 1.72, N 1.75", "X's_neighbours_Å": "Si 1.72, Si 1.77, Si 1.78", "angles_at_X_from_M_degrees": [87, 122], "distances_Å": {"M–X": 1.72}, "Bader_charges": {"M": 3.13, "X": -2.29}, "gap_at_Γ_eV": {"r²SCAN+rVV10": 3.21, "PBE0-D3(BJ)": 4.96}}, "before the top": {"distances_Å": {"M–X": 1.71, "M–Y": 3.3, "Y–H": 1.43, "X–H": 3.56}, "Bader_charges": {"M": 3.13, "X": -2.3, "Y": -0.15, "H": 0.13}, "Y's_neighbours_Å": "H 1.43", "gap_at_Γ_eV": {"r²SCAN+rVV10": 3.21, "PBE0-D3(BJ)": 4.94}}, "top": {"distances_Å": {"M–X": 1.75, "M–Y": 3.27, "Y–H": 1.58, "X–H": 1.5}, "Bader_charges": {"M": 3.13, "X": -2.19, "Y": -0.42, "H": 0.3}, "gap_at_Γ_eV": {"r²SCAN+rVV10": 3.21, "PBE0-D3(BJ)": 4.94}}, "products": {"distances_Å": {"M–X": 1.84, "M–Y": 2.49, "Y–H": 2.31, "X–H": 1.03}, "Bader_charges": {"M": 3.05, "X": -2.01, "Y": -0.66, "H": 0.44}, "Y's_neighbours_Å": "Si 2.49", "gap_at_Γ_eV": {"r²SCAN+rVV10": 3.19, "PBE0-D3(BJ)": 4.93}}, "atoms_about_M_at_the_top_Å": "Si(M) 0.00 0.00 0.00; O -0.43 -1.40 0.68; N 1.31 -0.41 -0.99; N -0.96 1.03 -1.04; N(X) 0.47 1.33 1.03; H(H) -0.68 1.06 1.95; Si -0.16 2.41 -0.28; Si 1.89 -2.00 -0.66; Si 0.50 -2.12 1.82; Si 1.17 -0.06 -2.64; O 0.85 -0.87 2.73; Si 2.12 1.39 1.81; Br(Y) -1.94 0.37 2.61; O 3.21 0.47 0.99; N 1.20 3.00 -1.21; N -1.36 3.55 0.25; N 2.43 3.10 1.46; N -3.37 -2.24 2.86; N -2.98 3.07 2.56", "rates": {"25 °C": {"log10_prefactor_per_s": 13.6, "log10_rate_once_there_per_s": 10.1, "log10_rate_at_1_bar_per_s": -6.1, "its_range_over_the_methods": [-13.5, -3.5], "free_energy_of_reaction_eV": 0.99}, "400 °C": {"log10_prefactor_per_s": 13.0, "log10_rate_once_there_per_s": 11.5, "log10_rate_at_1_bar_per_s": -0.1, "its_range_over_the_methods": [-3.4, 1.1], "free_energy_of_reaction_eV": 1.59}, "900 °C": {"log10_prefactor_per_s": 12.9, "log10_rate_once_there_per_s": 12.0, "log10_rate_at_1_bar_per_s": 2.1, "its_range_over_the_methods": [0.3, 2.8], "free_energy_of_reaction_eV": 2.37}}}}], "run_times": ["r²SCAN+rVV10 relaxation of the film alone, in VASP, 3 runs (110 atoms): 224 to 251 s each on 16 vCPUs (AMD EPYC, Intel Xeon).", "a search for the reaction's paths with the learned potential PET-MAD and D3(BJ), 3 runs (112 atoms): 5,811 to 10,062 s each on 8 vCPUs (AMD EPYC).", "r²SCAN+rVV10 search for the saddle and its two sides, in VASP, with the learned potential PET-MAD choosing the steps, 6 runs (112 atoms): 1,055 to 3,289 s each on 16 vCPUs (AMD EPYC, Intel Xeon).", "r²SCAN+rVV10 relaxation of the products, in VASP, with the learned potential PET-MAD choosing the steps, 6 runs (112 atoms): 126 to 257 s each on 16 vCPUs (AMD EPYC, Intel Xeon).", "r²SCAN+rVV10 relaxation of the film once the gas is taken out, in VASP, with the learned potential PET-MAD choosing the steps, 6 runs (110 atoms): 166 to 225 s each on 16 vCPUs (AMD EPYC, Intel Xeon).", "a search for the molecule's other poses with the learned potential PET-MAD and D3(BJ), 4 runs (112 atoms): 57 to 108 s each on 4 vCPUs (AMD EPYC).", "single points in r²SCAN+rVV10, then rev-vdW-DF2, then r²SCAN, then PBE0-D3(BJ), in VASP, 18 runs (2 to 112 atoms): 338 to 1,706 s each on 16 vCPUs (AMD EPYC, Intel Xeon).", "r²SCAN+rVV10 vibrations of the reacting atoms, by finite differences, in VASP, 20 runs (110 to 112 atoms): 478 to 1,222 s each on 16 vCPUs (AMD EPYC, Intel Xeon).", "r²SCAN+rVV10 single points with no spin, opposed spins and as a triplet, in VASP, 10 runs (112 atoms): 400 to 1,305 s each on 16 vCPUs (AMD EPYC, Intel Xeon).", "r²SCAN+rVV10 relaxation of the intact molecule, in VASP, with the learned potential PET-MAD choosing the steps (112 atoms): 175 s on 16 vCPUs (Intel Xeon).", "r²SCAN+rVV10 relaxation and vibrations of the free gas, in VASP (2 atoms): 370 s on 16 vCPUs (AMD EPYC)."]}